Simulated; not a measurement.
{"formula": "YTiZn2", "space_group": "P4/mmm", "property": "magnetic ground state among collinear orders", "method": {"name": "r²SCAN", "program": "dft", "known_error": "On metals with no moment on V to Ni or in an f shell in our tests, it told rightly whether a magnet has a net moment or is an antiferromagnet in 4 of 7, gave moments to 7 of 18 that have no magnetic order, and made weak magnets' moments several times too large. Its competing phases and elements may have used any of our builds. Put on one zero, their energies agreed within 0.13 meV per atom in nine of ten, but about one magnetic run in fifty ended in another state."}, "notes": ["The moments are spins alone, and a site's is that within a sphere whose radius is about 0.4 of its atom's shortest bond.", "r²SCAN can give a metal moments that are too large, or that the real one lacks, and can choose the wrong order."], "caution": "Some of these results are doubtful; see the notes after them.", "values": {"magnetic_order": "antiferromagnetic", "kind_of_order_is_decided_in_this_method": true, "net_moment_μB_per_formula_unit": 0.0, "site_moments_μB": {"Y": [0.12, -0.12], "Ti": [0.78, -0.78]}, "list_of_orders": [{"order": "the ground state's order (spins opposed in half of the Ti–Ti pairs at 3.37 Å and none at 6.63 Å)", "energy_meV_per_magnetic_atom": -30}, {"order": "spins opposed in half of the Ti–Ti pairs at 3.37 Å and all at 6.63 Å", "energy_meV_per_magnetic_atom": -19.5}, {"order": "spins opposed in all of the Ti–Ti pairs at 3.37 Å and none at 6.63 Å (0.6 μB on Ti)", "energy_meV_per_magnetic_atom": -8.2}, {"order": "parallel spins", "energy_meV_per_magnetic_atom": 0}]}, "structure": {"cell": {"a": 3.37, "c": 6.618}, "sites": [["Y", "1a", 0, 0, 0], ["Ti", "1b", 0, 0, 0.5], ["Zn", "2h", 0.5, 0.5, 0.2917]], "relaxed_in": "r²SCAN", "starting_structure": "a calculated one from the Alexandria database"}, "ground_state": {"method": "r²SCAN", "program": "dft", "energy_above_hull_meV_per_atom": 78}, "notes_on_the_results": {"notes": ["By their coarse meshes of k-points, the list's energies can be several meV off.", "Spins are opposed in half of the Ti–Ti pairs at 3.37 Å and in all at 4.77 Å. The spins form alternating (100) layers, 3.4 Å apart.", "This is the lowest state found from seven collinear starts. The list's distances and energies, per Ti, are from rougher runs with fewer k-points, on the structure relaxed from parallel spins. With the two compared states relaxed and with the full k-points, this state lies 30 meV per Ti below parallel spins. The list leaves out further states, from +7.6 up.", "In its magnetic order, a distortion strains the crystal by up to 0.5%, which is averaged out in the structure that is given."]}}